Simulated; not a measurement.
{"formula": "VO(H2PO4)2", "space_group": "P4/ncc", "property": "band gap and magnetic moments under pressure", "method": {"name": "r²SCAN+U (U = 1 eV on V), from cells of slightly less and more volume with the shape and atoms relaxed, at 0 K", "program": "dft", "known_error": "In our tests of r²SCAN on nine mostly stiff crystals without moments, the gap's dE/d ln V was on average 1.0 eV from the measured one and its dE/dP 7 meV per GPa, though a soft crystal's error per GPa can be many times that, and those tests say nothing of a magnet's slopes."}, "notes": ["The remaining notes are on the crystal's structure and ground state.", "r²SCAN+U can choose the wrong magnetic order, or give one to a crystal that really has none.", "A U can give moments to a compound with one d electron that really has none, as it does the metal SrVO₃, and VO₂, whose ions really pair."], "caution": "The crystal's structure or ground state is in some doubt; see the notes after the results.", "structure": {"origin_choice": 2, "cell": {"a": 8.98, "c": 7.837}, "sites": [["V", "4c", 0.25, 0.25, 0.1984], ["H", "16g", 0.0779, 0.7125, 0.0554], ["P", "8f", 0.5402, 0.4598, 0.25], ["O", "4c", 0.25, 0.25, 0.4931], ["O", "16g", 0.0732, 0.1238, 0.7423], ["O", "16g", 0.1141, 0.6138, 0.0874]], "relaxed_in": "r²SCAN+U (U = 1 eV on V)", "starting_structure": "a measured one from the Crystallography Open Database"}, "values": {"gap_slope_with_pressure_meV_per_GPa": -66.6, "gap_slope_with_log_volume_eV": 3.06, "least_direct_gap_slope_with_log_volume_eV": 3.02, "log_moment_slope_with_log_volume": 0.22, "hydrostatic_bulk_modulus_GPa": 45.9}, "ground_state": {"method": "r²SCAN+U", "program": "dft", "energy_above_hull_meV_per_atom": 0, "band_gap_eV": 2.45, "magnetic_order": "antiferromagnetic", "kind_of_order_is_decided_in_this_method": false}, "notes_on_the_results": {"notes": ["With 2% less and more volume (steps of 0.02 in ln V), and the shape and atoms relaxed, in the same magnetic order, the pressure changes by +1.00 and −0.84 GPa, which is a bulk modulus of 45.9 GPa. Each 1% of volume changes a by 0.18% and c by 0.64%.", "The r²SCAN+U gap changes by −64 meV when squeezed and by +58 meV when stretched, so dE/d ln V is 3.06 eV and dE/dP is −66.6 meV per GPa.", "The least direct gap changes by −63 meV when squeezed and by +58 meV when stretched, so its dE/d ln V is 3.02 eV and its dE/dP is −65.9 meV per GPa.", "The integral of the spin density's size, which is 0.08 μB per atom, changes by −0.47% when squeezed and by +0.42% when stretched, so d ln m/d ln V is 0.22.", "The remaining notes are on the crystal's structure and ground state.", "The magnetic order is undecided, since the lowest states are too close to rank with confidence."]}, "run_times": {"this_property": ["r²SCAN+U relaxation in a fixed cell, 7 runs (64 atoms, 72 k-points, spin-polarised): from 40 s (2 steps) to 2.7 min (7 steps) on 16 vCPUs (AMD EPYC), summing to 11 min.", "r²SCAN+U single point with band energies, 3 runs (64 atoms, 72 k-points, bands at 26 k-points, spin-polarised): 66 to 88 s each on 16 vCPUs (AMD EPYC), summing to 3.9 min.", "Together these used 3.9 vCPU-hours."]}}